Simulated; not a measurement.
{"formula": "TlNiPdF5", "space_group": "Imma", "property": "band gap", "method": {"name": "HSE06, without phonons or spin–orbit coupling, but for the values that name the coupling", "program": "dft", "known_error": "In our tests on 44 magnetic insulators of 3d metals, HSE06 missed the measured gap, mostly an edge of absorption, by 0.7 eV on average, and was usually too wide."}, "notes": ["That is with the moments along c, and is only an estimate, since a magnet's band edges may be other states in the two methods.", "The remaining notes are on the crystal's structure and ground state.", "r²SCAN+U can choose the wrong magnetic order, or give one to a crystal that really has none."], "values": {"band_gap_eV": 2.43, "gap_type": "direct", "valence_top_at": "Γ", "conduction_bottom_at": "Γ", "least_direct_gap_eV": 2.43, "band_gap_with_spin_orbit_eV": 2.42, "sizes_of_the_largest_moments_within_atomic_spheres_μB": {"Ni": 1.75}}, "structure": {"cell": {"a": 6.089, "b": 7.457, "c": 10.583}, "sites": [["Tl", "4e", 0, 0.25, 0.6079], ["Ni", "4a", 0, 0, 0], ["Pd", "4c", 0.25, 0.25, 0.25], ["F", "4e", 0, 0.25, 0.9316], ["F", "16j", 0.2457, 0.0622, 0.1186]], "relaxed_in": "r²SCAN+U (U = 2.4 eV on Ni)", "starting_structure": "a calculated one, made by putting other elements into a structure from the Materials Project or the Crystallography Open Database and relaxing it with the learned potential PET-OMat"}, "ground_state": {"method": "r²SCAN+U", "program": "dft", "energy_above_hull_meV_per_atom": 13, "band_gap_eV": 0.69, "band_gap_with_spin_orbit_eV": 0.68, "magnetic_order": "antiferromagnetic"}, "notes_on_the_results": {"notes": ["The gap with spin–orbit coupling is HSE06's, less the 0.01 eV that the coupling takes from the gap in r²SCAN+U on this structure."]}, "run_times": {"this_property": ["HSE06 single point with band energies (16 atoms, 36 k-points, bands at 2 k-points, spin-polarised): 81 s on 16 vCPUs (Intel Xeon)."]}}